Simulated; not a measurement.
{"formula": "Pd4SnTe", "space_group": "Cmcm", "property": "electric field gradients and quadrupole couplings", "method": {"name": "r²SCAN", "program": "our DFT code", "known_error": "In our tests on 74 crystals, 83 quadrupole couplings of various elements lay typically 10% from the measured ones, and within 25% four times in five, though small ones can be far off."}, "notes": ["The gradients are for atoms at rest. Vzz is the tensor's principal value of largest size. A coupling is the size of eQVzz/h, for the isotope's tabulated quadrupole moment Q (Stone, IAEA, INDC(NDS)-0833, 2021). A site's number counts its element's sites in the structure's order.", "Spin–orbit coupling is left out, which can move the gradients at and beside Sn and Te. In our tests it moved some heavy elements' by next to nothing, and Bi's in Bi₂Se₃ by over half."], "caution": "Some of these results are doubtful; see the notes after them.", "values": {"sites": {"Pd1": {"Vzz_1e21_V_per_m2": -6.77, "asymmetry": 0.59, "Vzz_axis": "at 75° to its shortest bond (to Sn)", "isotope": "105Pd", "quadrupole_coupling_size_MHz": 108, "highest_NQR_line_MHz": 30.6}, "Pd2": {"Vzz_1e21_V_per_m2": -4.09, "asymmetry": 0.1, "Vzz_axis": "along c", "isotope": "105Pd", "quadrupole_coupling_size_MHz": 65.3, "highest_NQR_line_MHz": 19.5}, "Pd3": {"Vzz_1e21_V_per_m2": 1.45, "asymmetry": 0.87, "Vzz_axis": "at 50° to its shortest bond (to Te)", "isotope": "105Pd", "quadrupole_coupling_size_MHz": 23.1, "highest_NQR_line_MHz": 6.24}, "Sn": {"Vzz_1e21_V_per_m2": 5.68, "asymmetry": 0.1}, "Te": {"Vzz_1e21_V_per_m2": 7.16, "asymmetry": 0.37}}}, "structure": {"cell": {"a": 4.048, "b": 14.595, "c": 7.262}, "sites": [["Pd", "4a", 0, 0, 0], ["Pd", "4c", 0, 0.1535, 0.25], ["Pd", "8f", 0, 0.3601, 0.0508], ["Sn", "4c", 0, 0.5229, 0.25], ["Te", "4c", 0, 0.7826, 0.25]], "relaxed_in": "r²SCAN", "starting_structure": "a calculated one from the Alexandria database"}, "ground_state": {"method": "r²SCAN", "program": "our DFT code", "energy_above_hull_meV_per_atom": 100, "magnetic_order": "none"}, "notes_on_the_results": {"notes": ["By Löwdin's projections, Pd1's d orbitals hold 9.42 electrons, and dxy + dx²−y² − (dxz + dyz)/2 − dz² is −0.08, with z along the axis of Vzz; Pd2's d orbitals hold 9.43 electrons, and dxy + dx²−y² − (dxz + dyz)/2 − dz² is −0.14, with z along the axis of Vzz; Pd3's d orbitals hold 9.38 electrons, and dxy + dx²−y² − (dxz + dyz)/2 − dz² is +0.03, with z along the axis of Vzz. These counts move charge from anions to cations, so they compare only between sites with like neighbours, and to about 0.03 electron. A positive imbalance makes Vzz more positive, but uneven p orbitals, which aren't counted, often outweigh it.", "The gradient at Pd1, Pd2 and Pd3 is what is left of large parts that cancel. In our repeats of gradients over 0.3 × 10²¹ V/m² that passed our other checks, our DFT code's and VASP's sizes differed by over a quarter at 3 of 36 sites of Pd and 12 of 55 of Pt.", "At Sn and Te, a coarser mesh of k-points may change the gradient by up to a quarter, or by 0.04 × 10²¹ V/m² where it is small.", "Where the asymmetry is near 1, Vzz's sign and axis say little."]}, "run_times": {"this_property": ["Our DFT code, r²SCAN single point with electric field gradients, 2 runs (12 atoms): 9 s (480 k-points) and 29 s (1,125 k-points) on 16 vCPUs.", "Our DFT code, r²SCAN single point (12 atoms, 480 k-points): 32 s on 16 vCPUs (Intel Xeon).", "Together these used 19 vCPU-minutes."]}}